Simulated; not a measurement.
{"formula": "VSe4", "space_group": "C2/c", "property": "surface energy and band edges", "of": {"face": "(1 0 -1)", "termination": "Se, with 2 Se at 0.29 Å and Se at 1.68 Å beneath it as cut"}, "method": {"name": "r²SCAN+rVV10 on a slab", "program": "dft", "known_error": "Magnets with a gap are untested, and on ten faces of other crystals ionisation energies were on average 0.8 eV too low in r²SCAN and 0.4 eV off in HSE06, and up to 1.7 and 1.1 too low."}, "notes": ["The slab was started in the crystal's magnetic order, and no other was tried at the face.", "Layers, chains or molecules can stay where the learned potential left them, with forces under the limit, so the outer atoms' moves are unsure.", "The moments are sizes, for each element's outermost atoms, however deep those lie. Each is within a sphere whose radius is about 0.4 of its atom's shortest bond, so a change in that bond at the face changes the value by that alone.", "The cut isn't flat, but goes round some atoms.", "The cut breaks no bond between nearest neighbours.", "The slab's atoms weren't shaken in DFT, so any distortion that orders the orbitals at the face may have been missed. In our tests with a U on six faces whose ions have a choice of orbitals, shaking lowered two surface energies, by 12 and 23%.", "The slab is bare and stoichiometric. A learned potential (PET-OMat) chose its cut and starting positions, from which r²SCAN+rVV10 relaxed it, with its middle held. A reconstruction may have been missed.", "The remaining notes are on the crystal's structure and ground state.", "Without a U, the gap in r²SCAN+rVV10 of a compound with moments on an open d shell can be several times too narrow.", "r²SCAN+rVV10 can choose the wrong magnetic order, or give one to a crystal that really has none."], "structure": {"cell": {"a": 13.448, "b": 10.898, "c": 7.103, "beta": 109.99}, "sites": [["V", "8f", 0.1254, 0.2486, 0.3754], ["Se", "8f", 0.0182, 0.3542, 0.0296], ["Se", "8f", 0.0331, 0.1429, 0.0436], ["Se", "8f", 0.2202, 0.2096, 0.7511], ["Se", "8f", 0.2477, 0.0648, 0.5379]], "relaxed_in": "r²SCAN+rVV10", "starting_structure": "a guess, made by putting other elements into another crystal's structure, and relaxing or resizing it with learned potentials", "slab": {"atoms": 120, "thickness_A": 20.9, "surface_cell": {"a": 10.9, "b": 12.88, "gamma": 90.0}}}, "values": {"surface_energy_J_per_m2": 0.2, "ionisation_energy_eV": 5.1, "electron_affinity_eV": 4.34, "gap_at_face_eV": 0.76, "tensile_surface_stress_averaged_over_directions_N_per_m": 0.1, "outer_atoms_move_out_from_slab_middle_A": {"Se": -0.01}, "moment_within_spheres_of_topmost_atoms_μB": {"V": 1.17}, "their_moment_within_spheres_in_the_crystal_μB": {"V": 1.18}}, "ground_state": {"method": "r²SCAN+rVV10", "program": "dft", "energy_above_hull_meV_per_atom": 5, "magnetic_order": "antiferromagnetic"}, "notes_on_the_results": {"notes": ["HSE06 wasn't run on this slab, and so gives no band edges, but it gives the crystal a gap of 1.49 eV."]}, "run_times": {"this_property": ["The learned potential PET-OMat, first guess at the structure, which DFT may not use (40 atoms): 13 s on 4 vCPUs (AMD EPYC).", "The learned potential PET-OMat, screening and relaxations of candidate slabs, 4 runs: from 2.3 min (at most 96 atoms, 1 face) to 8.8 min (at most 129 atoms, 5 faces) on 16 vCPUs (AMD EPYC), summing to 21 min.", "r²SCAN+rVV10 relaxation in a fixed cell, 6 runs (spin-polarised, cell with vacuum): from 81 s (80 atoms, 4 k-points, 4 steps) to 7.3 min (120 atoms, 6 k-points, 5 steps) on 16 vCPUs (AMD EPYC), summing to 25 min.", "r²SCAN+rVV10 single point, 9 runs (spin-polarised): from 32 s (40 atoms, 45 k-points) to 4.1 min (120 atoms, 9 k-points, cell with vacuum) on 16 vCPUs (AMD EPYC), summing to 20 min.", "r²SCAN+rVV10 single point with band energies, 5 runs (spin-polarised): from 20 s (40 atoms, 12 k-points, bands at 1 k-point) to 10 min (120 atoms, 12 k-points, bands at 17 k-points, cell with vacuum) on 16 vCPUs (AMD EPYC), summing to 30 min.", "HSE06 single point with band energies (40 atoms, 4 k-points, bands at 2 k-points, spin-polarised): 79 s on 32 vCPUs (AMD EPYC).", "Together these used 26 vCPU-hours.", "These runs were for 3 cuts of its faces together."]}}